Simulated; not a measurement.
{"property": "hyperfine couplings of a paramagnetic defect, as ESR and ENDOR would see them", "host": "zinc-blende GaP", "formula": "GaP", "defect": "Cd on a site of Ga next to a vacancy of P", "symbol": "Cd_Ga–v_P", "charge": -1, "spin_S": "1/2", "method": "Every coupling is calculated by DFT, and not measured, in the plane-wave PAW program VASP 6.6.1 (a patched build), with the tensors as in Szász, Hornos, Marsman and Gali (Phys. Rev. B 88, 075202). Each is under its method's name: the screened hybrid HSE06; DD-PBE0, an unscreened hybrid with a share of 1/ε∞ = 0.107 of exact exchange (with ε∞ from r²SCAN in our DFT code); the meta-GGA r²SCAN; or the GGA PBEsol. With less exact exchange a trapped carrier tends to spread further. The cell has 216 sites, on r²SCAN's lattice from our DFT code, with one mean-value k-point, a cutoff of 400 eV and the PAW files Cd_GW, Ga_GW and P_GW. The starting structure and the spin came from an earlier search over sites, shapes and spins, in r²SCAN and HSE06 in our DFT code. HSE06 relaxed it at that spin, aiming at forces under 0.05 eV/Å. Each method was then made self-consistent at that one structure and spin, from HSE06's orbitals. To show the one k-point's error, which is probably smaller in the hybrids, PBEsol was also run on a 2×2×2 Monkhorst–Pack mesh. It leaves out the frozen core's polarisation at Cd, Ga and P. No quadrupole coupling is given for Ga, as the field gradient there depends too much on the PAW file or on spin–orbit coupling. The calculation is scalar-relativistic, with no spin–orbit coupling, and so has no g shift and no orbital term. It has no vibrations either. Nuclear spins, moments and abundances are from EasySpin's table, after Stone (IAEA INDC(NDS)-0658 and 0650).", "lab_check": "For nuclei other than transition-metal guests' own, the method passed its check against 73 measured couplings of 45 centres: HSE06's median error in a coupling's size was 7%, with 65 within 30%. DD-PBE0's was 7%, r²SCAN's 10% and PBEsol's 19%. HSE06's median error in 16 measured quadrupole couplings' sizes was 8%, and 58 of 71 centres had the point group of their source's model. Signs weren't checked, and many of the measured values were read from abstracts or from others' tables. Another 8 measured centres have no finished calculation.", "known_error": "In tests in HSE06 on a few centres, the largest coupling of the atom with the most spin changed by up to 7% in a cell twice as large (5 centres, in SiC, AlN, Si₃N₄ and HfO₂), by up to 3% with a higher cutoff and finer grids (9 centres), and by under 1% when relaxed further (10). In the first two of those tests, weaker couplings changed by up to 11% and 6%. All of those were at the Γ point. For five more centres in smaller cells of InGaZnO₄, In₂O₃ and ZnO, three of them at a mean-value point, the higher cutoff and finer grids changed none by over 4%. In narrower gaps the spin reaches further, and the errors are larger: for Se⁺ in Si, in PBEsol, 512 sites on a mesh changed the nearest Si's coupling by about 20%, and a weaker one by over a factor of two. Each PAW file was tested on a few small radicals or free ions, against all-electron X2C in PySCF in the same functional, with the coupling's operator by our own code. Each isotope below has VASP's error in a for the worst test with s-like spin, and for the worst with pure p or d spin, whose a comes from polarisation alone, where there was such a test. Those errors are percentages of the all-electron HSE06 value, and a positive one lies on the side away from zero. With p or d spin, much of r²SCAN's and PBEsol's difference from HSE06 in a is this error in the core's treatment, so b and the atoms' spins compare the functionals more fairly. The field gradients weren't tested in that way. Quadrupole couplings of B, Zn, Ga, Ge and In may be somewhat off. Searching 61 defects again, with three times the random moves, found a lower state at 7 of their 183 stable charges (4%).", "definitions": "Couplings are for H = S·A·I, with the state's whole spin S, and include the sign of the isotope's magnetic moment. The isotropic part a is the contact term. The axial part b is half of the dipolar principal value of largest size, so an axial tensor has a + 2b along its axis and a − b across it. At g = 2, 28.0 MHz splits a line by 1 mT. Vzz is the electric field gradient's principal value of largest size, and η is |Vxx − Vyy|/|Vzz|. In the methods other than HSE06, b and Vzz are from the principal values whose axes lie nearest to HSE06's. An atom's spin is the net spin, in electrons, of all the space that is nearer to it than to any other atom, so a vacancy's is shared among its neighbours. The parts by angular momentum are those within its PAW sphere, which misses much of a diffuse orbital and can take in some of a neighbour's. Places are in Å from the defect's middle. They and the axes are in the Cartesian frame of the primitive cell below. A small v is a vacancy.", "structure_in_HSE06": {"in_words": "One Cd lies 0.82 Å from a 4-fold site of Ga, with 3 P at 2.64 to 2.68 Å and 3 Ga at 3.02 to 3.08 Å. A 4-fold site of P is empty, 1.54 Å from the Cd.", "atoms_as_element_x_y_z_spin": ["Cd -0.44 -0.46 -0.44 0.04", "Ga 1.61 1.79 -0.84 0.08", "Ga -0.84 1.79 1.61 0.08", "Ga 1.68 -0.91 1.68 0.32", "P -2.21 -2.20 0.47 0.01", "P 0.47 -2.20 -2.21 0.01", "P -2.21 0.47 -2.21 0.02"]}, "spin_on_all_atoms_by_element": {"HSE06": {"Cd": 0.04, "Ga": 0.61, "P": 0.35}, "DD-PBE0": {"Cd": 0.04, "Ga": 0.59, "P": 0.37}, "r²SCAN": {"Cd": 0.03, "Ga": 0.6, "P": 0.37}, "PBEsol": {"Cd": 0.04, "Ga": 0.57, "P": 0.38}, "PBEsol on the mesh": {"Cd": 0.04, "Ga": 0.56, "P": 0.39}}, "isotopes": {"¹¹¹Cd": {"I": "1/2", "γ/2π_MHz/T": -9.069, "natural_abundance_percent": 12.8, "tests_on_radicals": {"with s-like spin": {"all_electron_a_in_HSE06_MHz": -3658, "VASP's_error_percent": {"HSE06": -2, "r²SCAN": -4, "PBEsol": 2}}, "VASP's_error_in_b_in_HSE06_percent": 3}}, "⁶⁹Ga": {"I": "3/2", "γ/2π_MHz/T": 10.248, "Q_barn": 0.171, "natural_abundance_percent": 60.108, "tests_on_radicals": {"with s-like spin": {"all_electron_a_in_HSE06_MHz": 1783, "VASP's_error_percent": {"HSE06": 1, "r²SCAN": -4, "PBEsol": 1}}, "with pure p spin": {"all_electron_a_in_HSE06_MHz": -310, "VASP's_error_percent": {"HSE06": 6, "r²SCAN": 39, "PBEsol": 2}}, "VASP's_error_in_b_in_HSE06_percent": 3}}, "³¹P": {"I": "1/2", "γ/2π_MHz/T": 17.251, "natural_abundance_percent": 100.0, "tests_on_radicals": {"with s-like spin": {"all_electron_a_in_HSE06_MHz": 1159, "VASP's_error_percent": {"HSE06": 2, "r²SCAN": -4, "PBEsol": 3}}, "with pure p spin": {"all_electron_a_in_HSE06_MHz": 131, "VASP's_error_percent": {"HSE06": 14, "r²SCAN": -21, "PBEsol": 31}}, "VASP's_error_in_b_in_HSE06_percent": -1}}}, "about_the_shells": "No symmetry was imposed on the runs. The approximate point group has those of the crystal's operations that keep the nearby atoms within 0.07 Å (0.2 Å in a flexible network, if its bonds match), and the main spins and their couplings within 15%, in HSE06 or on a mesh if one was run. Spins and tensors are averaged over it, since the supercell and its k-point often have less symmetry than the defect. Where they split like nuclei by more than that, the group found is too low. A shell is the nuclei of one element that lie about as far from the defect's middle and whose principal values match within about 5% of the largest, by symmetry or by chance. Its values are their mean, and its place, neighbours and axis are those of one of them. Only the defect's own atoms, those with the most spin and the most strongly coupled are given, and none that lies nearly as close to the defect's image in the next cell. The values are for one frozen structure, whose spin can be gathered on fewer atoms than ESR finds. A real centre that hops or tunnels between like distortions shows their average, and one on another of the host's sites may differ.", "approximate_point_group": "Cs", "shells": [{"nucleus": "¹¹¹Cd", "count": 1, "role": "the defect's own", "place_Å": "-0.44 -0.46 -0.44", "from_the_nearest_atom_with_the_most_spin_Å": 3.02, "neighbours": "3 P at 2.64 to 2.68 Å and 3 Ga at 3.02 to 3.08 Å", "spin_on_each_atom": {"HSE06": 0.04, "DD-PBE0": 0.041, "r²SCAN": 0.034, "PBEsol": 0.043, "PBEsol on the mesh": 0.044}, "spin_in_its_sphere_in_HSE06": {"s": -0.008, "p": 0.006, "d": 0.016}, "isotropic_a_MHz": {"HSE06": 215, "DD-PBE0": 161, "r²SCAN": 217, "PBEsol": 96.6, "PBEsol on the mesh": 73.9}, "axial_b_MHz": {"HSE06": -17.1, "DD-PBE0": -16.2, "r²SCAN": -16.8, "PBEsol": -14.9, "PBEsol on the mesh": -13.6}, "principal_values_in_HSE06_MHz": [234, 231, 181], "axis_of_b_in_HSE06": "0.60 -0.54 0.60"}, {"nucleus": "⁶⁹Ga", "count": 1, "role": "the one with the most spin in HSE06", "place_Å": "1.68 -0.91 1.68", "neighbours": "3 P at 2.38 to 2.41 Å and 1 Cd at 3.02 Å", "spin_on_each_atom": {"HSE06": 0.321, "DD-PBE0": 0.296, "r²SCAN": 0.313, "PBEsol": 0.266, "PBEsol on the mesh": 0.239}, "spin_in_its_sphere_in_HSE06": {"s": 0.12, "p": 0.152}, "isotropic_a_MHz": {"HSE06": 1901, "DD-PBE0": 1795, "r²SCAN": 1822, "PBEsol": 1649, "PBEsol on the mesh": 1447}, "axial_b_MHz": {"HSE06": 61.7, "DD-PBE0": 56.1, "r²SCAN": 61.9, "PBEsol": 48.4, "PBEsol on the mesh": 44.4}, "principal_values_in_HSE06_MHz": [2024, 1841, 1837], "axis_of_b_in_HSE06": "0.60 -0.53 0.60"}, {"nucleus": "⁶⁹Ga", "count": 2, "place_Å": "-0.85 1.79 1.61", "from_the_nearest_atom_with_the_most_spin_Å": 3.7, "neighbours": "3 P at 2.36 to 2.41 Å and 1 Cd at 3.08 Å", "spin_on_each_atom": {"HSE06": 0.079, "DD-PBE0": 0.075, "r²SCAN": 0.077, "PBEsol": 0.07, "PBEsol on the mesh": 0.084}, "spin_in_its_sphere_in_HSE06": {"s": 0.026, "p": 0.03, "d": 0.004}, "isotropic_a_MHz": {"HSE06": 414, "DD-PBE0": 404, "r²SCAN": 419, "PBEsol": 377, "PBEsol on the mesh": 489}, "axial_b_MHz": {"HSE06": 13.4, "DD-PBE0": 12.5, "r²SCAN": 13.8, "PBEsol": 11.0, "PBEsol on the mesh": 13.0}, "principal_values_in_HSE06_MHz": [441, 403, 398], "axis_of_b_in_HSE06": "-0.55 0.36 0.75"}, {"nucleus": "³¹P", "count": 2, "place_Å": "0.44 -2.29 3.17", "from_the_nearest_atom_with_the_most_spin_Å": 2.38, "neighbours": "4 Ga at 2.35 to 2.38 Å", "spin_on_each_atom": {"HSE06": 0.06, "DD-PBE0": 0.059, "r²SCAN": 0.061, "PBEsol": 0.057, "PBEsol on the mesh": 0.053}, "spin_in_its_sphere_in_HSE06": {"s": 0.006, "p": 0.025, "d": 0.003}, "isotropic_a_MHz": {"HSE06": 132, "DD-PBE0": 127, "r²SCAN": 137, "PBEsol": 123, "PBEsol on the mesh": 111}, "axial_b_MHz": {"HSE06": 16.8, "DD-PBE0": 16.5, "r²SCAN": 16.7, "PBEsol": 15.2, "PBEsol on the mesh": 14.6}, "principal_values_in_HSE06_MHz": [166, 117, 114], "axis_of_b_in_HSE06": "-0.40 -0.64 0.65"}, {"nucleus": "⁶⁹Ga", "count": 2, "place_Å": "4.53 -3.64 1.80", "from_the_nearest_atom_with_the_most_spin_Å": 3.95, "neighbours": "4 P at 2.35 to 2.36 Å", "spin_on_each_atom": {"HSE06": 0.022, "DD-PBE0": 0.022, "r²SCAN": 0.022, "PBEsol": 0.023, "PBEsol on the mesh": 0.02}, "spin_in_its_sphere_in_HSE06": {"s": 0.007, "p": 0.01, "d": 0.003}, "isotropic_a_MHz": {"HSE06": 114, "DD-PBE0": 119, "r²SCAN": 115, "PBEsol": 125, "PBEsol on the mesh": 100}, "axial_b_MHz": {"HSE06": 5.34, "DD-PBE0": 5.08, "r²SCAN": 5.47, "PBEsol": 4.7, "PBEsol on the mesh": 4.51}, "principal_values_in_HSE06_MHz": [125, 110, 108], "axis_of_b_in_HSE06": "0.40 -0.41 0.82"}, {"nucleus": "³¹P", "count": 2, "place_Å": "0.40 3.20 -2.30", "from_the_nearest_atom_with_the_most_spin_Å": 5.87, "neighbours": "4 Ga at 2.35 to 2.37 Å", "spin_on_each_atom": {"HSE06": 0.033, "DD-PBE0": 0.032, "r²SCAN": 0.034, "PBEsol": 0.031, "PBEsol on the mesh": 0.034}, "spin_in_its_sphere_in_HSE06": {"s": 0.004, "p": 0.015, "d": 0.001}, "isotropic_a_MHz": {"HSE06": 86.1, "DD-PBE0": 84.0, "r²SCAN": 90.5, "PBEsol": 84.1, "PBEsol on the mesh": 75.6}, "axial_b_MHz": {"HSE06": 10.0, "DD-PBE0": 9.76, "r²SCAN": 10.0, "PBEsol": 9.1, "PBEsol on the mesh": 10.3}, "principal_values_in_HSE06_MHz": [106, 77.2, 74.9], "axis_of_b_in_HSE06": "0.52 -0.60 0.61"}, {"nucleus": "³¹P", "count": 1, "place_Å": "-2.21 0.47 -2.21", "from_the_nearest_atom_with_the_most_spin_Å": 5.67, "neighbours": "3 Ga at 2.33 to 2.35 Å and 1 Cd at 2.68 Å", "spin_on_each_atom": {"HSE06": 0.02, "DD-PBE0": 0.022, "r²SCAN": 0.021, "PBEsol": 0.025, "PBEsol on the mesh": 0.022}, "spin_in_its_sphere_in_HSE06": {"s": 0.004, "p": 0.01}, "isotropic_a_MHz": {"PBEsol": 103, "PBEsol on the mesh": 73.7}, "axial_b_MHz": {"HSE06": 6.43, "DD-PBE0": 6.76, "r²SCAN": 6.53, "PBEsol": 7.51, "PBEsol on the mesh": 7.09}, "principal_values_in_HSE06_MHz": [106, 86.8, 85.7], "axis_of_b_in_HSE06": "-0.51 0.69 -0.51"}, {"nucleus": "⁶⁹Ga", "count": 1, "place_Å": "4.49 -0.90 4.49", "from_the_nearest_atom_with_the_most_spin_Å": 3.99, "neighbours": "4 P at 2.36 to 2.38 Å", "spin_on_each_atom": {"HSE06": 0.016, "DD-PBE0": 0.016, "r²SCAN": 0.016, "PBEsol": 0.017, "PBEsol on the mesh": 0.013}, "spin_in_its_sphere_in_HSE06": {"s": 0.006, "p": 0.007, "d": 0.002}, "isotropic_a_MHz": {"PBEsol": 106, "PBEsol on the mesh": 70.4}, "axial_b_MHz": {"HSE06": 3.49, "DD-PBE0": 3.39, "r²SCAN": 3.71, "PBEsol": 3.21, "PBEsol on the mesh": 2.68}, "principal_values_in_HSE06_MHz": [97.2, 87.3, 86.1], "axis_of_b_in_HSE06": "-0.40 0.83 -0.40"}], "agreement_between_methods": {"about": "Each is against HSE06. The overlap is 1 − Σ|s − s′|/Σ(|s| + |s′|) over all atoms, and is 1 where their spins are the same. The counts and the mean are over the shells above that have a principal value of 5 MHz or more in HSE06, and the mean is of the changes' sizes, in the principal value whose axis lies nearest to that of HSE06's largest.", "DD-PBE0": {"overlap_of_the_atoms'_spins": 0.97, "shells_with_the_same_sign_of_a": "8 of 8", "same_strongest_shell": true, "mean_change_in_the_largest_principal_value_percent": 6}, "r²SCAN": {"overlap_of_the_atoms'_spins": 0.98, "shells_with_the_same_sign_of_a": "8 of 8", "same_strongest_shell": true, "mean_change_in_the_largest_principal_value_percent": 2}, "PBEsol": {"overlap_of_the_atoms'_spins": 0.92, "shells_with_the_same_sign_of_a": "8 of 8", "same_strongest_shell": true, "mean_change_in_the_largest_principal_value_percent": 15}}, "host_crystal": {"space_group": "F-43m", "primitive_cell_Å": ["2.7260 -2.7260 0.0000", "-2.7260 0.0000 -2.7260", "2.7260 2.7260 0.0000"], "supercell_matrix": [[-3, -6, -3], [-3, 0, 3], [-3, 0, -3]], "nearest_image_Å": 16.4}, "run_times": ["a rough start in PBEsol or PBEsol+U, an HSE06 relaxation, and the couplings in HSE06 and then in the three other methods, and in PBEsol on a mesh, in VASP (215 atoms): 8,185 s on 32 vCPUs (Intel Xeon)."]}